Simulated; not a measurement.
{"formula": "SrGeAs2", "space_group": "I-42d", "property": "phonon spectrum", "method": {"name": "harmonic phonons by finite displacements in r²SCAN+rVV10", "program": "Our DFT code for the forces and phonopy 4.13 for the interpolation, with our own scripts for the force constants and sums", "known_error": "In our tests of r²SCAN, 11 of 136 crystals with a measured structure had an imaginary mode, and in 7 crystals whose lowest mode was at 20i to 73i cm⁻¹, VASP's lay within 9 cm⁻¹ of it."}, "notes": ["The force constants are from frozen waves at 4 distinct wavevectors, on a superlattice that is at least 13 Å across.", "The LO–TO splitting is from Born charges and ε∞ found by perturbation theory in our DFT code with r²SCAN.", "The optical frequencies at Γ are without the shift of the longitudinal modes.", "The zone's boundary is listed only where a wave doubles the cell.", "The dispersion's lines are in the reciprocal axes of the conventional cell, and run from Γ up to the wave that doubles the primitive cell. A point with * is interpolated, which is least sure for the lowest branches, and can make a real mode imaginary. At ζ = 0 the longitudinal modes have their shift for that direction.", "A negative frequency is an imaginary one.", "Wavevectors q are in the reciprocal axes of the conventional cell."], "caution": "Some of these results are doubtful; see the notes after them.", "values": {"has_imaginary_modes": true, "most_imaginary_frequency_cm-1": -47, "most_imaginary_at": "q = (0, 0, 1)", "highest_frequency_cm-1": 298, "optical_frequencies_at_gamma_cm-1": [56, 66, 68, 68, 75, 91, 91, 104, 123, 123, 144, 144, 159, 178, 218, 237, 245, 269, 269, 282, 282], "highest_longitudinal_frequency_at_gamma_cm-1": 298, "frequencies_at_zone_boundary_cm-1": {"q = (0, 0, 1)": [-47, -47, 32, 32, 64, 64, 86, 86, 99, 99, 122, 122, 125, 125, 164, 164, 203, 203, 244, 244, 277, 277, 281, 281], "q = (1/2, 0, 1/2)": [13, 31, 49, 59, 65, 69, 81, 86, 91, 106, 108, 122, 123, 128, 140, 161, 195, 214, 236, 242, 276, 280, 280, 283], "q = (1/2, 1/2, 0)": [29, 29, 37, 37, 74, 74, 76, 76, 93, 93, 116, 116, 137, 137, 154, 154, 200, 200, 241, 241, 277, 277, 281, 281]}, "dispersion_cm-1": {"(ζ, 0, 0)": {"ζ = 0": [0, 0, 0, 56, 66, 68, 69, 75, 91, 91, 104, 123, 132, 144, 155, 159, 178, 218, 237, 245, 269, 273, 282, 298], "ζ = 1/4*": [-18, 14, 50, 57, 60, 69, 75, 81, 91, 94, 96, 125, 126, 140, 144, 163, 184, 216, 238, 243, 272, 274, 281, 296], "ζ = 1/2*": [-23, -13, 40, 47, 66, 79, 82, 92, 94, 99, 109, 112, 124, 136, 137, 163, 197, 212, 240, 242, 276, 277, 279, 289], "ζ = 3/4*": [-39, -33, 21, 35, 66, 70, 78, 92, 101, 104, 111, 119, 130, 132, 147, 163, 204, 206, 242, 243, 277, 278, 280, 283], "ζ = 1": [-47, -47, 32, 32, 64, 64, 86, 86, 99, 99, 122, 122, 125, 125, 164, 164, 203, 203, 244, 244, 277, 277, 281, 281]}, "(ζ, ζ, 0)": {"ζ = 0": [0, 0, 0, 56, 66, 68, 69, 75, 91, 91, 104, 123, 132, 144, 155, 159, 178, 218, 237, 245, 269, 273, 282, 298], "ζ = 1/8*": [12, 21, 28, 58, 60, 71, 72, 77, 91, 94, 101, 124, 131, 135, 154, 161, 181, 217, 238, 245, 270, 274, 281, 296], "ζ = 1/4*": [21, 38, 40, 50, 62, 74, 80, 80, 84, 98, 103, 118, 129, 131, 152, 163, 187, 214, 238, 245, 273, 275, 280, 291], "ζ = 3/8*": [26, 38, 41, 42, 63, 75, 80, 80, 86, 104, 110, 112, 133, 133, 152, 160, 194, 208, 240, 243, 276, 276, 279, 285], "ζ = 1/2": [29, 29, 37, 37, 74, 74, 76, 76, 93, 93, 116, 116, 137, 137, 154, 154, 200, 200, 241, 241, 277, 277, 281, 281]}, "(0, 0, ζ)": {"ζ = 0": [0, 0, 0, 66, 68, 68, 72, 75, 91, 91, 123, 123, 125, 144, 144, 159, 178, 218, 237, 250, 269, 269, 282, 282], "ζ = 1/4*": [15, 15, 32, 58, 63, 63, 70, 83, 90, 90, 123, 123, 124, 148, 148, 155, 179, 219, 236, 249, 271, 271, 282, 282], "ζ = 1/2*": [11, 11, 45, 54, 55, 55, 69, 88, 88, 93, 124, 124, 124, 146, 156, 156, 184, 218, 237, 247, 274, 274, 281, 281], "ζ = 3/4*": [-38, -38, 33, 45, 60, 60, 86, 86, 87, 100, 123, 123, 123, 134, 162, 162, 192, 212, 241, 246, 278, 278, 280, 280], "ζ = 1": [-47, -47, 32, 32, 64, 64, 86, 86, 99, 99, 122, 122, 125, 125, 164, 164, 203, 203, 244, 244, 277, 277, 281, 281]}}, "density_of_states": {"bin_width_cm-1": 20, "percent_of_modes": [2, 6, 6, 12, 10, 10, 10, 7, 2, 4, 5, 3, 5, 11, 6], "percent_imaginary": 2.9}, "mean_frequency_cm-1": null, "zero_point_energy_meV_per_atom": null, "vibrational_entropy_J_per_K_mol_atoms": null, "isochoric_heat_capacity_J_per_K_mol_atoms": null}, "structure": {"cell": {"a": 7.201, "c": 8.122}, "sites": [["Sr", "4a", 0, 0, 0], ["Ge", "4b", 0, 0, 0.5], ["As", "8d", 0.3276, 0.25, 0.125]], "relaxed_in": "r²SCAN+rVV10", "starting_structure": "a calculated one from the Alexandria database"}, "ground_state": {"method": "r²SCAN+rVV10", "program": "our DFT code", "energy_above_hull_meV_per_atom": 75, "magnetic_order": "none"}, "notes_on_the_results": {"notes": ["There are imaginary modes at 1 of the 4 wavevectors that were calculated. The lowest calculated mode is 47i cm⁻¹ at the zone-boundary point q = (0, 0, 1). It has 72% of its kinetic energy on As and 26% on Sr. As moves furthest. So the crystal would distort at 0 K, unless zero-point motion prevents it. Heat can make such a structure stable, which harmonic phonons can't show.", "The sums over the modes don't count as values, since they need every mode to be real. With every imaginary mode, which is 2.9% of all, taken as a real one of the same size, the sums over the zone give a mean frequency of 143 cm⁻¹, a zero-point energy of 26.6 meV per atom, and at 298 K an entropy of 40.9 and a heat capacity of 23.7 J/(K·mol of atoms). The lowest gap in the spectrum runs from 164 to 178 cm⁻¹.", "The remaining notes are on the crystal's structure and ground state.", "In r²SCAN+rVV10, a gap as narrow as this crystal's is often half the real one, or less."]}, "run_times": {"this_property": ["Our DFT code, r²SCAN+rVV10 single point (8 atoms, 256 k-points): 27 s on 4 vCPUs (Intel Xeon).", "Our DFT code, r²SCAN+rVV10 single point, 30 runs: from 16 s (8 atoms, 256 k-points) to 74 s (16 atoms, 128 k-points) on 16 vCPUs (Intel Xeon), summing to 21 min.", "Our DFT code, r²SCAN DFPT permittivity and Born charges with their ground state (8 atoms, 5×5×5 k-mesh, further k-points of its own for the field's response): 48 s on 16 vCPUs (Intel Xeon).", "phonopy, phonon spectrum and thermal properties from given force constants (8 atoms): 2 s on 4 vCPUs (AMD EPYC).", "phonopy, phonon density of states from given force constants (8 atoms): 2 s on 4 vCPUs (AMD EPYC).", "phonopy, phonon dispersion from given force constants (8 atoms): 1 s on 4 vCPUs (AMD EPYC).", "Together these used 6.0 vCPU-hours."]}}